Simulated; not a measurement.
{"formula": "CsK4Br5", "space_group": "Immm", "property": "electric field gradients and quadrupole couplings", "method": {"name": "r²SCAN+rVV10", "program": "dft", "known_error": "In our tests on 74 crystals, 83 quadrupole couplings of various elements lay typically 10% from the measured ones, and within 25% four times in five, though small ones can be far off."}, "notes": ["The gradients are for atoms at rest. Vzz is the tensor's principal value of largest size. A coupling is the size of eQVzz/h, for the isotope's tabulated quadrupole moment Q (Stone, IAEA, INDC(NDS)-0833, 2021). A site's number counts its element's sites in the structure's order.", "The remaining notes are on the crystal's structure and ground state.", "The gap of a halide in r²SCAN+rVV10 is typically 25 to 35% too narrow, by our tests."], "caution": "Some of these results are doubtful; see the notes after them.", "structure": {"cell": {"a": 4.691, "b": 6.745, "c": 23.736}, "sites": [["Cs", "2a", 0, 0, 0], ["K", "4i", 0, 0, 0.2056], ["K", "4i", 0, 0, 0.398], ["Br", "2d", 0.5, 0, 0.5], ["Br", "4j", 0.5, 0, 0.1116], ["Br", "4j", 0.5, 0, 0.302]], "relaxed_in": "r²SCAN+rVV10", "starting_structure": "a calculated one from the Alexandria database"}, "values": {"sites": {"Cs": {"Vzz_1e21_V_per_m2": 5.38, "asymmetry": 0.6, "isotope": "133Cs", "quadrupole_coupling_size_MHz": 0.446, "highest_NQR_line_MHz": 0.092}, "K1": {"Vzz_1e21_V_per_m2": 0.69, "asymmetry": 0.45, "isotope": "39K", "quadrupole_coupling_size_MHz": 1.01, "highest_NQR_line_MHz": 0.52}, "K2": {"Vzz_1e21_V_per_m2": 0.27, "asymmetry": 0.29, "isotope": "39K", "quadrupole_coupling_size_MHz": 0.398, "highest_NQR_line_MHz": 0.202}, "Br1": {"Vzz_1e21_V_per_m2": -5.47, "asymmetry": 0.15, "Vzz_axis": "along b (towards a neighbouring Cs)", "isotope": "79Br", "quadrupole_coupling_size_MHz": 40.8, "highest_NQR_line_MHz": 20.5}, "Br2": {"Vzz_1e21_V_per_m2": 2.43, "asymmetry": 0.31, "Vzz_axis": "along b (towards a neighbouring K)", "isotope": "79Br", "quadrupole_coupling_size_MHz": 18.1, "highest_NQR_line_MHz": 9.22}, "Br3": {"Vzz_1e21_V_per_m2": -0.37, "asymmetry": 0.86, "Vzz_axis": "along c", "isotope": "79Br", "quadrupole_coupling_size_MHz": 2.74, "highest_NQR_line_MHz": 1.53}}}, "ground_state": {"method": "r²SCAN+rVV10", "program": "dft", "energy_above_hull_meV_per_atom": 24, "magnetic_order": "none"}, "notes_on_the_results": {"notes": ["By Löwdin's projections, Br1's p orbital along the axis of Vzz holds 1.83 electrons, and the two across it 1.89 each on average; Br2's p orbital along the axis of Vzz holds 1.90 electrons, and the two across it 1.88 each on average; Br3's p orbital along the axis of Vzz holds 1.93 electrons, and the two across it 1.93 each on average. These counts move charge from anions to cations, so they compare only between sites with like neighbours, and to about 0.03 electron. In our tests an imbalance of under 0.2 electron followed the gradient poorly.", "Where the asymmetry is near 1, Vzz's sign and axis say little."]}, "run_times": {"this_property": ["r²SCAN+rVV10 single point with electric field gradients (10 atoms, 120 k-points): 27 s on 4 vCPUs (Intel Xeon).", "r²SCAN+rVV10 single point (10 atoms, 120 k-points): 35 s on 4 vCPUs (Intel Xeon).", "Together these used 4.1 vCPU-minutes."]}}